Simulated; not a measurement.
{"formula": "CeBr2Cl2", "space_group": "P2/c", "property": "spin–orbit splittings at the band edges", "method": {"name": "r²SCAN with spin–orbit coupling", "program": "dft", "known_error": "In our tests on 11 semiconductors with no atom heavier than tellurium, r²SCAN's split-off energies were typically 5% under the measured ones (in Carrier and Wei, arXiv:cond-mat/0403409), while its gaps are usually too narrow, and its spin splittings have had only one test against measurement (Sakano et al., arXiv:1205.3005)."}, "notes": ["The bands, and so the gap, were made self-consistent with spin–orbit coupling, with no atom moved.", "The crystal has an inversion, which with time reversal keeps every level twofold, so no band's spins are split.", "Coordinates of k are in the reciprocal axes of the conventional cell.", "The remaining notes are on the crystal's structure and ground state.", "The gap of a halide in r²SCAN+rVV10 is typically 25 to 35% too narrow, by our tests."], "values": {"r²SCAN_gap_without_the_coupling_eV": 1.18, "r²SCAN_gap_with_the_coupling_eV": 1.03, "valence_top_at": "near k = (0.17, 0, −0.25)", "conduction_bottom_at": "near k = (0.17, 0, −0.25)", "valence_spin_splitting_meV": 0, "valence_spin_splitting_coefficient_α_eV_Å": 0, "conduction_spin_splitting_meV": 0, "conduction_spin_splitting_coefficient_α_eV_Å": 0}, "structure": {"cell": {"a": 6.612, "b": 7.768, "c": 6.816, "beta": 109.66}, "sites": [["Ce", "2e", 0, 0.1583, 0.25], ["Br", "4g", 0.2658, 0.3811, 0.5024], ["Cl", "4g", 0.2328, 0.1048, 0.9965]], "relaxed_in": "r²SCAN+rVV10", "starting_structure": "a calculated one, made by putting other elements into a structure from the Materials Project or the Crystallography Open Database and relaxing it with the learned potential PET-OMat"}, "ground_state": {"method": "r²SCAN+rVV10", "program": "dft", "energy_above_hull_meV_per_atom": 92, "magnetic_order": "none"}, "notes_on_the_results": {"notes": ["Without the coupling, neither edge is a threefold level that lies clear of the other bands, so no split-off energy is given."]}, "run_times": {"this_property": ["r²SCAN single point, 2 runs (10 atoms): 8 s (36 k-points) and 25 s (120 k-points) on 4 vCPUs (Intel Xeon).", "r²SCAN single point with band energies (10 atoms, 36 k-points, bands at 99 k-points): 6 s on 16 vCPUs (AMD EPYC).", "r²SCAN single point with band energies (10 atoms, 36 k-points, bands at 35 k-points): 19 s on 4 vCPUs (Intel Xeon).", "r²SCAN+SOC single point with band energies (10 atoms, 36 k-points, with a search for the band edges over many further k-points): 23 s on 16 vCPUs (Intel Xeon).", "Together these used 11 vCPU-minutes."]}}